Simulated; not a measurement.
{"material": "amorphous SiO₂/largely crystalline HfO₂ with an oxide layer of 50% Ba and 50% Sr", "family": "dipole layers between amorphous silica and largely crystalline hafnia", "design": {"dopant": "Ba", "codopant": "Sr", "share": 50}, "added_cations_1e14_per_cm2": {"Ba": 3.63, "Sr": 3.63}, "method": "Learned potentials made this structure. NEP89 quenched the two films, and PET-MAD relaxed them, and then, with every mass set to 25 u, melted the middle of the stack at 5000 K, held it at 3200 K for 4.5 ps, cooled it to 1400 K in 9 ps and then to 100 K, and relaxed it. r²SCAN at 500 eV (PAW, Γ point, dipole correction) then relaxed it for up to 12 steps, towards 0.12 eV/Å. Atoms tagged 0 stayed where the potentials put them, and those tagged 2 moved as one body. The undoped stacks' and crystalline oxides' values were calculated beforehand in the DFT code, with the same PAW files. A threshold shift is the vacuum step of a blank, which is the same stack with a layer of HfO₂, less this stack's.", "check_against_measurements": "This method missed its check: for six elements, differences between mean shifts were 0.32 V off, where 0.25 was allowed and predicting no change gives 0.44. That supports a large change's direction, and not its size. The other quantities are unchecked. No measured shift was compared for Ba. Measured with Sr alone, in other stacks: the most negative of five caps of unknown dose (Kirsch et al., Applied Physics Letters, 2008), whose shifts were 0.25 to 0.6 V in size (Sivasubramani et al., VLSI Symposium 2007).", "limits": "There is no silicon channel, gate metal or fixed charge, and the layer was put at the interface by hand. The potentials have no explicit long-range electrostatics. PET-MAD's energies favour large dipoles more than r²SCAN's do, so it probably exaggerates differences between layers. The slab's free faces can set its gap. The melt's height is fixed by an assumed volume for each oxide, which the added thickness mostly repeats.", "note": "This is one small glass. Its step scatters from glass to glass by 0.6 to 1.2 V, depending on the layer, so only the mean of many is a prediction. A state's shares are as the DFT code divides it among the atoms, and another division would give other shares.", "zero_of_the_shifts": "The blank only adds HfO₂ to HfO₂, which should shift nothing, yet its vacuum step lies 0.26 ± 0.05 V from that of the stack with no layer, for an unknown cause. So the zero of these shifts is unsure by about that much, and those from the blank were mostly more negative than the measured ones.", "threshold_shift_of_all_cells_V": {"mean": -1.174, "standard_error": 0.09, "cells": 127, "mean_from_the_stack_with_no_layer": -0.912}, "r2SCAN": {"vacuum_step_hafnia_less_silica_eV": 0.792, "slab_gap_eV": 3.176, "highest_filled_state_shares": {"O": 0.96, "Si": 0.0, "Hf": 0.04, "Ba": 0.0, "Sr": 0.0}, "lowest_empty_state_shares": {"O": 0.57, "Si": 0.15, "Hf": 0.01, "Ba": 0.08, "Sr": 0.19}, "threshold_shift_V": -1.526, "largest_force_left_eV_per_angstrom": 0.749, "dopants": {"Ba": {"effective_coordination_number": 4.44, "oxygen_bond_angstrom": 2.583, "share_of_its_oxygens_on_Si": 0.65, "share_of_its_oxygens_on_Hf": 0.41}, "Sr": {"effective_coordination_number": 4.7, "oxygen_bond_angstrom": 2.469, "share_of_its_oxygens_on_Si": 0.47, "share_of_its_oxygens_on_Hf": 0.63}}, "Si_O_Si_bridges": 43, "oxygens_on_one_Si": 10, "O_O_bonds": 0}, "structure_from_the_learned_potentials": {"cell_angstrom": [10.5, 10.5, 30.0], "elements": "O O Si O O O O O O O Si O O O Si Si O O Si Si O O Si Si O O Si O Si Si O Si Si Si Si Si O Si Si O Si O Si O O O O O Si O O O O O O Si O O O O O O O Si O O Si O O O O O O Hf Hf Hf O O O Hf O O O O O Hf O O O Hf Hf Hf O O O Hf O O O O O Hf O O O O O O O Hf O O O O Hf O Hf O O Hf Hf O O O Hf O O O O O Hf O Hf Hf Hf Hf O Hf O O O Hf O Hf Ba O Ba O O Ba Sr O Sr Sr O O O Ba O Sr", "tags": "1010001011010010111101101000001110001111111110101111000010000010000101112211222121112211111212222121121221212212111112122111222222211112111222211111111111111111", "positions_angstrom": [[8.725, 8.606, 10.374], [10.096, 2.97, 6.376], [2.159, 8.461, 10.308], [10.276, 7.886, 8.5], [8.275, 9.634, 7.856], [0.673, 5.413, 7.618], [7.444, 4.651, 11.217], [6.567, 9.819, 5.711], [1.372, 7.016, 10.174], [8.014, 2.023, 13.034], [7.968, 6.648, 6.725], [1.363, 2.896, 13.504], [10.433, 0.871, 7.921], [6.603, 4.826, 8.717], [4.939, 5.722, 14.383], [10.237, 1.318, 6.366], [0.935, 5.245, 15.536], [9.765, 9.328, 12.779], [7.725, 1.5, 11.55], [3.976, 4.296, 11.918], [8.426, 7.992, 5.87], [6.323, 1.914, 10.768], [2.195, 5.858, 16.274], [3.906, 7.888, 8.275], [3.72, 8.422, 9.78], [9.047, 0.356, 5.742], [1.273, 0.52, 8.752], [5.052, 3.951, 6.896], [8.095, 9.594, 6.243], [8.754, 8.41, 8.808], [2.482, 4.869, 12.11], [5.987, 7.647, 12.107], [3.901, 9.944, 11.989], [2.573, 0.771, 6.212], [4.541, 2.48, 7.347], [5.128, 10.182, 6.376], [6.213, 6.947, 10.663], [4.731, 1.872, 10.442], [8.462, 9.07, 11.89], [4.701, 4.342, 13.422], [6.366, 5.316, 10.301], [5.217, 9.053, 12.058], [1.02, 4.182, 12.543], [4.066, 0.398, 10.656], [0.273, 3.636, 11.192], [2.347, 10.496, 7.648], [3.519, 0.302, 13.274], [4.578, 6.407, 8.126], [10.228, 2.727, 10.005], [3.924, 2.701, 11.614], [4.802, 4.912, 10.706], [9.05, 1.747, 10.568], [7.896, 7.128, 8.294], [5.435, 1.147, 7.058], [3.135, 2.264, 6.55], [9.962, 4.317, 7.339], [7.566, 10.393, 11.739], [4.354, 2.448, 8.953], [2.32, 7.533, 8.037], [6.473, 6.124, 6.368], [8.878, 5.3, 6.615], [1.109, 0.936, 5.531], [7.501, 7.975, 12.683], [0.96, 6.769, 8.512], [9.624, 3.639, 8.785], [4.681, 8.892, 7.262], [5.628, 5.337, 7.519], [1.148, 1.837, 9.731], [3.78, 10.468, 5.452], [2.507, 8.957, 11.851], [0.026, 5.311, 13.046], [1.28, 9.763, 9.804], [5.818, 5.734, 22.537], [7.072, 2.232, 24.118], [8.645, 3.968, 19.04], [6.134, 2.213, 20.391], [8.541, 5.737, 22.724], [5.818, 2.233, 22.536], [5.78, 0.484, 24.493], [0.92, 9.224, 20.366], [5.779, 7.489, 24.493], [9.956, 0.426, 20.732], [1.959, 4.163, 20.329], [6.293, 5.587, 15.182], [0.526, 3.985, 24.485], [9.657, 7.485, 23.011], [4.738, 7.513, 20.838], [9.942, 7.509, 20.97], [7.147, 4.024, 20.494], [3.445, 0.553, 19.25], [8.692, 0.49, 19.075], [7.075, 9.231, 24.118], [7.572, 9.18, 18.859], [3.293, 2.236, 22.733], [5.821, 9.23, 22.535], [9.655, 3.985, 23.01], [0.526, 0.484, 24.486], [7.22, 7.505, 20.802], [8.542, 9.234, 22.725], [7.475, 5.945, 18.758], [9.646, 8.187, 15.934], [4.405, 7.488, 23.023], [10.116, 8.927, 18.849], [8.222, 7.483, 24.541], [2.967, 3.985, 24.545], [2.226, 2.199, 18.724], [5.779, 3.987, 24.493], [1.872, 7.422, 20.201], [8.22, 3.985, 24.537], [1.818, 9.234, 24.118], [9.937, 3.992, 20.873], [0.525, 7.485, 24.486], [4.66, 0.537, 20.916], [1.998, 0.49, 20.698], [6.007, 5.79, 20.396], [4.635, 3.92, 20.898], [0.867, 2.283, 20.388], [0.569, 5.729, 22.529], [4.793, 9.586, 18.814], [1.819, 5.733, 24.117], [7.074, 5.735, 24.118], [0.863, 10.401, 15.241], [7.188, 0.458, 20.636], [9.982, 5.833, 18.913], [9.656, 0.486, 23.012], [3.29, 9.237, 22.732], [2.966, 0.486, 24.548], [3.291, 5.736, 22.731], [0.565, 2.233, 22.531], [8.222, 0.484, 24.54], [4.407, 0.486, 23.024], [10.034, 2.336, 18.944], [8.635, 7.508, 19.426], [0.502, 9.298, 16.913], [6.036, 9.25, 20.394], [4.407, 3.987, 23.021], [2.625, 4.877, 17.498], [3.572, 3.908, 19.104], [4.768, 5.51, 18.861], [0.568, 9.23, 22.53], [8.539, 2.234, 22.724], [1.82, 2.234, 24.117], [2.965, 7.485, 24.546], [0.73, 5.785, 20.462], [0.422, 2.808, 16.584], [5.096, 6.817, 13.174], [0.965, 7.429, 13.888], [2.017, 9.718, 18.451], [9.496, 0.296, 17.157], [3.581, 2.28, 14.663], [8.342, 6.132, 16.441], [4.744, 2.22, 18.834], [0.998, 0.594, 12.71], [3.567, 7.584, 18.505], [8.815, 3.968, 17.051], [3.545, 5.915, 15.205], [7.537, 2.147, 18.831], [8.153, 4.469, 13.455], [1.938, 7.45, 16.609], [8.712, 10.25, 14.959]]}, "structure_after_r2SCAN": {"cell_angstrom": [10.5, 10.5, 30.0], "elements": "O O Si O O O O O O O Si O O O Si Si O O Si Si O O Si Si O O Si O Si Si O Si Si Si Si Si O Si Si O Si O Si O O O O O Si O O O O O O Si O O O O O O O Si O O Si O O O O O O Hf Hf Hf O O O Hf O O O O O Hf O O O Hf Hf Hf O O O Hf O O O O O Hf O O O O O O O Hf O O O O Hf O Hf O O Hf Hf O O O Hf O O O O O Hf O Hf Hf Hf Hf O Hf O O O Hf O Hf Ba O Ba O O Ba Sr O Sr Sr O O O Ba O Sr", "tags": "1010001011010010111101101000001110001111111110101111000010000010000101112211222121112211111212222121121221212212111112122111222222211112111222211111111111111111", "positions_angstrom": [[8.816, 8.649, 10.367], [10.096, 2.97, 6.376], [2.175, 8.471, 10.311], [10.276, 7.886, 8.5], [8.275, 9.634, 7.856], [0.673, 5.413, 7.618], [7.686, 4.588, 11.181], [6.567, 9.819, 5.711], [1.374, 7.035, 10.175], [7.856, 1.965, 13.07], [7.968, 6.648, 6.725], [1.51, 3.064, 13.376], [10.433, 0.871, 7.921], [6.603, 4.826, 8.717], [5.16, 5.816, 14.348], [10.237, 1.318, 6.366], [1.61, 5.882, 15.352], [9.774, 9.711, 12.692], [7.668, 1.593, 11.524], [4.019, 4.338, 12.007], [8.426, 7.992, 5.87], [6.29, 2.037, 10.741], [2.65, 6.699, 16.177], [3.906, 7.888, 8.275], [3.724, 8.433, 9.763], [9.047, 0.356, 5.742], [1.273, 0.52, 8.752], [5.052, 3.951, 6.896], [8.095, 9.594, 6.243], [8.754, 8.41, 8.808], [2.565, 5.051, 11.972], [6.177, 7.643, 12.006], [4.047, 9.903, 11.896], [2.573, 0.771, 6.212], [4.541, 2.48, 7.347], [5.128, 10.182, 6.376], [6.462, 6.882, 10.615], [4.699, 1.933, 10.462], [8.513, 9.275, 11.822], [4.564, 4.434, 13.576], [6.531, 5.238, 10.343], [5.328, 8.976, 11.764], [1.143, 4.349, 12.459], [4.057, 0.44, 10.613], [0.377, 3.826, 11.096], [2.347, 10.496, 7.648], [3.896, 0.225, 13.23], [4.578, 6.407, 8.126], [10.251, 2.821, 10.041], [3.888, 2.746, 11.641], [5.003, 4.869, 10.86], [9.076, 1.906, 10.681], [7.896, 7.128, 8.294], [5.435, 1.147, 7.058], [3.135, 2.264, 6.55], [9.962, 4.317, 7.339], [7.52, 10.482, 11.479], [4.354, 2.448, 8.953], [2.32, 7.533, 8.037], [6.473, 6.124, 6.368], [8.878, 5.3, 6.615], [1.109, 0.936, 5.531], [7.627, 8.136, 12.657], [0.96, 6.769, 8.512], [9.624, 3.639, 8.785], [4.681, 8.892, 7.262], [5.628, 5.337, 7.519], [1.118, 1.829, 9.759], [3.78, 10.468, 5.452], [2.579, 8.999, 11.825], [0.126, 5.38, 13.139], [1.29, 9.767, 9.798], [6.527, 6.713, 21.965], [7.782, 3.211, 23.547], [9.296, 4.958, 18.523], [6.81, 3.174, 19.831], [9.25, 6.715, 22.152], [6.528, 3.212, 21.965], [6.49, 1.462, 23.922], [1.586, 10.204, 19.887], [6.488, 8.468, 23.921], [10.643, 1.43, 20.217], [2.673, 5.014, 20.009], [6.587, 5.548, 14.961], [1.235, 4.964, 23.913], [10.366, 8.463, 22.44], [5.424, 8.492, 20.22], [10.646, 8.458, 20.383], [7.834, 4.989, 19.959], [4.112, 1.538, 18.675], [9.346, 1.456, 18.571], [7.784, 10.21, 23.547], [8.195, 10.138, 18.25], [4.002, 3.214, 22.161], [6.53, 10.208, 21.963], [10.364, 4.963, 22.439], [1.236, 1.463, 23.914], [7.917, 8.484, 20.212], [9.252, 10.212, 22.153], [8.101, 6.891, 18.246], [10.0, 8.886, 15.778], [5.114, 8.466, 22.451], [10.746, 9.991, 18.388], [8.931, 8.462, 23.97], [3.676, 4.964, 23.973], [2.879, 3.217, 18.105], [6.488, 4.966, 23.922], [2.559, 8.457, 19.658], [8.929, 4.963, 23.965], [2.527, 10.212, 23.547], [10.638, 4.963, 20.282], [1.234, 8.463, 23.914], [5.348, 1.488, 20.329], [2.684, 1.451, 20.101], [6.679, 6.762, 19.827], [5.343, 4.92, 20.339], [1.518, 3.251, 19.839], [1.278, 6.707, 21.957], [5.452, 10.588, 18.183], [2.528, 6.711, 23.545], [7.783, 6.713, 23.546], [1.455, 11.056, 14.793], [7.875, 1.408, 20.082], [10.612, 6.776, 18.398], [10.365, 1.464, 22.441], [4.0, 10.216, 22.161], [3.676, 1.464, 23.976], [4.0, 6.715, 22.159], [1.275, 3.211, 21.959], [8.931, 1.462, 23.968], [5.116, 1.464, 22.452], [10.649, 3.28, 18.399], [9.324, 8.465, 18.831], [1.037, 10.09, 16.459], [6.71, 10.212, 19.802], [5.116, 4.966, 22.45], [2.822, 6.274, 17.749], [4.203, 4.89, 18.672], [5.443, 6.43, 18.258], [1.277, 10.209, 21.959], [9.248, 3.212, 22.153], [2.529, 3.213, 23.545], [3.674, 8.464, 23.974], [1.487, 6.725, 19.833], [0.761, 3.573, 15.988], [5.308, 6.816, 13.069], [0.917, 7.711, 13.729], [2.684, 10.752, 17.701], [10.011, 1.199, 16.594], [3.671, 1.885, 14.899], [8.324, 6.928, 15.936], [5.382, 3.2, 18.315], [1.248, 0.834, 12.478], [4.22, 8.548, 17.979], [9.278, 4.956, 16.495], [4.152, 6.44, 15.428], [8.174, 3.111, 18.287], [8.322, 4.374, 13.542], [2.373, 8.327, 16.093], [8.704, 10.755, 14.902]]}, "run_times": ["melt and quench of 2 cells with the learned potential PET-MAD, 64 runs (160 atoms): 2,020 to 5,320 s each on 4 vCPUs (AMD EPYC, Intel Xeon).", "r²SCAN relaxation, 127 runs (160 atoms): 115 to 1,219 s each on 16 vCPUs (AMD EPYC, Intel Xeon).", "HSE06 single point, 4 runs (160 atoms): 393 to 486 s each on 16 vCPUs (AMD EPYC)."]}